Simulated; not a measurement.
{"property": "formation energy and charge levels of a defect in a 2D semiconductor or insulator", "host": "monolayer PtS₂ (1T)", "formula": "PtS2", "defect": "C on a site of S", "symbol": "C_S", "series": ["Atoms on a site of S, in monolayer PtS₂, with what is put in changing", "Monolayers with C on the site of an anion, with the host changing"], "method": "Plane-wave PAW DFT in our DFT code, on a free-standing monolayer that repeats only in its plane, with no symmetry and no vibrations. r²SCAN+rVV10 made 68 rough relaxations in a cell of 36 sites at one k-point, from different sites, remade bonds, random moves and net spins, and from the lowest neutral shapes among 120 relaxations in the learned potential PET-MAD and in another. r²SCAN+rVV10 relaxed the lowest few at each charge in the main cell of 75 sites at Γ, and HSE06, which has no dispersion here, relaxed the lowest few of those, and each charge's shape at the next. r²SCAN+rVV10 also tried HSE06's lowest. rev-vdW-DF2 relaxed only r²SCAN+rVV10's lowest, or failing that HSE06's. Each of these three functionals has its own lattice, which is held. Forces were brought under 0.025 eV/Å. The charges from −2 to +2 were tried. The screened hybrid is a single point on HSE06's structure. It is r²SCAN with a share of exact exchange that follows the sheet's calculated screening, from 7% at short range to 100% at long range. Spin–orbit coupling is only in the values that name it, which are single points with any moment along the normal. Each listed charge's lowest state in the main cell was tested by our DFT code's search for lower electronic states. A charged cell is corrected to a lone defect by our own form of the dielectric-slab correction (after Komsa and others, Phys. Rev. X 4, 031044), with r²SCAN+rVV10's static polarisabilities and the far atoms' potentials.", "lab_check_and_known_error": "This kind missed its lab check for levels, sites and ionisation energies, and passed it for the type of doping. The levels were measured by tunnelling in Mo and W dichalcogenides on substrates, while these sheets are free, and are themselves uncertain by 0.1 to 0.35 eV. With spin–orbit shifts added, HSE06's one-electron levels missed 21 measured depths by 0.30 eV on average (14% of the gap, against a mark of 10%), mostly by being shallower, and ordered 87% of clearly different pairs rightly. Its charge transition levels missed 12 by 0.29 eV (15%), the screened hybrid's by 0.27 (14%), and both ordered only 55% rightly. HSE06 had the measured type of doping in 24 of 26 cases, and the site, shape or spin in 10 of 14, some of them measured on thicker crystals, and two hosts' ionisation energies missed by 3% on average. Before doubtful measurements were set aside those were 25 of 29, 10 of 15 and, for three hosts, 6%. No formation energy was checked against a measurement. In r²SCAN+rVV10, and mostly in Mo and W dichalcogenides, a cell about twice as large moved formation energies and levels by 0.02 eV on average (under 1% of the mean energy or gap), though a shallow carrier's can move by 0.2. In that functional VASP repeated 49 formation energies to 0.02 eV on average (0.7% of their mean size), and 99 levels to under 0.01 eV (0.3% of the gap). In 59 cases from across this kind, a search with three times the starts found an HSE06 state that was over 0.1 eV lower (4% of a typical gap) at 10 of 195 charges, by up to 0.85 eV, though at none in a Mo or W dichalcogenide.", "definitions": "A defect counts as named while its guests stay near their sites and no other atom leaves its own by most of a bond. Other defects of the same atoms, such as swaps, weren't searched in full. Charge transition levels are thermodynamic, between the lowest shapes and spins found at each charge, and include the weakly screened energy of charging a sheet in vacuum. Of the band gaps, only the screened hybrid's and G₀W₀'s have that energy too, so a level just beyond another method's edge (a negative depth) can be inside a free sheet's gap. The screened hybrid's depths can be a few tenths of an eV too large, as its gap is mostly wider than G₀W₀'s and lacks spin–orbit coupling. A substrate or a dielectric would narrow the gap, and make donors and acceptors shallower. A carrier spreads over the cell if its mean weight on the outer half of the atoms is over 60% of that on all. A charge that is only such a carrier isn't counted, and a method that doesn't hold a charge has no value for its levels. A defect that is positive at mid-gap acts as a donor, and one that is negative as an acceptor, while a neutral one may still be a deep trap. There two charges are given where a level lies within 0.1 eV, and a neutral defect's spread carrier counts as given up. The screening length is 2π times the in-plane polarisability. One-electron levels are Kohn–Sham eigenvalues above that method's valence band, aligned by the far atoms with no charge correction. They're among the ten bands on either side of the last filled one, less those that spread over the cell. Without spin or spin–orbit coupling each holds two electrons. HSE06's solid reservoirs have r²SCAN+rVV10's cells, which are scaled to its own minimum unless they hold layers, chains or molecules. In a limit that is rich in one of the host's elements, the monolayer sets the other's, and no further compound is considered. A method in which the monolayer is unstable against its elements has no such limits. Heights count from the bent sheet, and nearest atoms are in Å from the defect's middle, with z along the normal. Moments are Hirshfeld's. A small v is a vacancy.", "notes": ["HSE06 suits metals poorly, so its formation energies that rest on metallic Pt are less sure, though the levels don't rest on that. In HSE06, r²SCAN+rVV10 and rev-vdW-DF2 that metal has a cohesion of about 4.9, 6.1 and 5.9 eV an atom.", "In HSE06 the level to the charge +2 lies well inside the valence band, and isn't listed.", "In HSE06 the level to the charge -2 lies well inside the conduction band, and isn't listed."], "host_values": {"lattice_constants_Å": {"HSE06": [3.525], "r²SCAN+rVV10": [3.524], "rev-vdW-DF2": [3.551]}, "bonds_in_HSE06_Å": {"Pt–S": [2.38]}, "band_gap_eV": {"HSE06": 2.69, "screened hybrid": 3.16, "r²SCAN+rVV10": 2.06, "rev-vdW-DF2": 1.76, "r²SCAN+rVV10 with spin–orbit coupling": 2.02, "G₀W₀ from r²SCAN, on HSE06's structure": 3.03}, "valence_band_from_the_vacuum_eV": {"HSE06": -7.02, "screened hybrid": -7.26, "r²SCAN+rVV10": -6.68, "rev-vdW-DF2": -6.56, "r²SCAN+rVV10 with spin–orbit coupling": -6.6}, "static_screening_length_in_r²SCAN+rVV10_Å": 37.1, "carriers_trapped_by_the_perfect_sheet": {"about": "In the same cells and methods, the sheet with no defect was searched for a pair of holes or of electrons that traps itself, from joined atoms and broken bonds, and in HSE06 for a single carrier, from a few distortions. A positive depth means that they are lower trapped than in the band, and a negative one that the state is metastable. No barrier to trapping was calculated, and none of this was checked against a measurement.", "states": [{"carriers": "an electron", "structure_in_HSE06": "No bond is made or broken. The largest moment is 0.37 μB, on Pt.", "transition": "(0/-1)", "below_the_conduction_band_eV": {"HSE06": -0.29, "screened hybrid": 0.0}}, {"carriers": "a hole", "structure_in_HSE06": "No bond is made or broken. The largest moment is 0.27 μB, on S.", "transition": "(+1/0)", "above_the_valence_band_eV": {"HSE06": -0.38}}]}, "formation_energy_eV_per_formula_unit": {"HSE06": -1.43, "r²SCAN+rVV10": -1.1, "rev-vdW-DF2": -0.99}}, "formation_energy_when_neutral_eV": {"from graphite and α-S": {"HSE06": 3.95, "r²SCAN+rVV10": 3.79, "rev-vdW-DF2": 3.6}, "on the two limits": "They are lower bounds, since a guest's own compounds with the host's elements may form first, which can raise them by several eV.", "Pt-rich, with C from graphite": {"HSE06": 3.23, "r²SCAN+rVV10": 3.24, "rev-vdW-DF2": 3.1}, "S-rich, with C from graphite": {"HSE06": 3.95, "r²SCAN+rVV10": 3.79, "rev-vdW-DF2": 3.6}}, "charge_with_the_Fermi_level_at_mid_gap": {"HSE06": "0", "screened hybrid": "0", "r²SCAN+rVV10": "0", "rev-vdW-DF2": "0"}, "charges_stable_within_the_gap": {"HSE06": [0, -1], "screened hybrid": [1, 0, -1]}, "charge_transition_levels": [{"transition": "(+1/0)", "from_the_vacuum_eV": {"HSE06": -7.12, "screened hybrid": -7.03, "r²SCAN+rVV10": -6.88, "rev-vdW-DF2": -6.8, "r²SCAN+rVV10 with spin–orbit coupling": -6.86}, "above_the_valence_band_eV": {"HSE06": -0.1, "screened hybrid": 0.24, "r²SCAN+rVV10": -0.21, "rev-vdW-DF2": -0.24, "r²SCAN+rVV10 with spin–orbit coupling": -0.26}, "below_the_conduction_band_eV": {"HSE06": 2.79, "screened hybrid": 2.92, "r²SCAN+rVV10": 2.27, "rev-vdW-DF2": 2.0, "r²SCAN+rVV10 with spin–orbit coupling": 2.28}}, {"transition": "(0/-1)", "from_the_vacuum_eV": {"HSE06": -4.72, "screened hybrid": -4.77, "r²SCAN+rVV10": -4.7, "rev-vdW-DF2": -4.64, "r²SCAN+rVV10 with spin–orbit coupling": -4.68}, "above_the_valence_band_eV": {"HSE06": 2.3, "screened hybrid": 2.49, "r²SCAN+rVV10": 1.98, "rev-vdW-DF2": 1.93, "r²SCAN+rVV10 with spin–orbit coupling": 1.92}, "below_the_conduction_band_eV": {"HSE06": 0.39, "screened hybrid": 0.67, "r²SCAN+rVV10": 0.08, "rev-vdW-DF2": -0.17, "r²SCAN+rVV10 with spin–orbit coupling": 0.1}}], "agreement_of_the_methods": "HSE06, r²SCAN+rVV10 and rev-vdW-DF2 agree on the sign of the formation energy from the elements, and span 0.35 eV, or 9% of the largest. HSE06, screened hybrid, r²SCAN+rVV10 and rev-vdW-DF2 agree on its charge at mid-gap. From the vacuum, the 4 functionals' (+1/0) levels span 0.32 eV, or 12% of HSE06's gap. From the vacuum, the 4 functionals' (0/-1) levels span 0.13 eV, or 5% of HSE06's gap.", "states": [{"charge": 1, "method": "HSE06", "net_spin_μB": 1, "structure": "One C lies 0.78 Å inwards and 0.08 Å sideways from a site of S, with 3 Pt at 1.96 and 2.04 (×2) Å.", "largest_moments_μB": ["S 0.20", "S 0.19", "C 0.12", "S 0.06", "S 0.06"], "Bader_charges_e": ["C -0.20"], "one_electron_levels_in_the_gap_eV": {"HSE06": ["2.23: up, empty, 39% on C, 33% on Pt, 28% on S", "0.02: down, filled, 75% on S, 19% on Pt, 7% on C", "0.49: down, empty, 65% on S, 23% on Pt, 13% on C", "2.29: down, empty, 37% on C, 33% on Pt, 30% on S"], "r²SCAN+rVV10 with spin–orbit coupling": ["0.15: empty", "1.63 (×2): empty", "1.97 (×2): empty"]}, "charge_correction_eV": 0.79, "nearest_atoms": ["C 0.00 0.00 0.35", "Pt -0.01 -1.90 -0.14", "Pt 1.66 1.07 -0.12", "Pt -1.67 1.07 -0.12", "S 1.79 -0.95 -1.40", "S -1.80 -0.95 -1.40", "S -0.01 2.18 -1.42", "S -3.43 0.08 1.16", "S 3.42 0.08 1.16", "S -1.71 3.07 1.14", "S 1.70 3.07 1.14", "S 1.72 -2.93 1.14", "S -1.73 -2.93 1.14"]}, {"charge": 0, "method": "HSE06", "net_spin_μB": 0, "structure": "One C lies 0.77 Å inwards from a site of S, with 3 Pt at 2.01 Å.", "Bader_charges_e": ["C -0.23"], "one_electron_levels_in_the_gap_eV": {"HSE06": ["0.11 (×2): filled, 69% on S, 21% on Pt, 10% on C", "2.43: empty, 35% on Pt, 34% on S, 31% on C"], "r²SCAN+rVV10 with spin–orbit coupling": ["0.12 (×2): filled", "1.75 (×2): empty"]}, "nearest_atoms": ["C 0.00 0.00 0.34", "Pt 0.00 -1.95 -0.16", "Pt -1.69 0.97 -0.16", "Pt 1.69 0.97 -0.16", "S 1.81 -1.04 -1.42", "S 0.00 2.08 -1.42", "S -1.81 -1.04 -1.42", "S 1.72 2.98 1.12", "S -1.72 2.98 1.12", "S 1.72 -2.98 1.12", "S 3.44 0.00 1.12", "S -1.72 -2.98 1.12", "S -3.44 0.00 1.12"]}, {"charge": -1, "method": "HSE06", "net_spin_μB": 1, "structure": "One C lies 0.56 Å inwards from a site of S, with 3 Pt at 2.07 Å.", "largest_moments_μB": ["C 0.59", "Pt 0.09", "Pt 0.09", "Pt 0.09"], "Bader_charges_e": ["C -0.31"], "one_electron_levels_in_the_gap_eV": {"HSE06": ["0.33 (×2): up, filled, 65% on S, 22% on Pt, 13% on C", "1.32: up, filled, 42% on C, 29% on Pt, 29% on S", "0.44 (×2): down, filled, 64% on S, 22% on Pt, 14% on C"], "r²SCAN+rVV10 with spin–orbit coupling": ["0.08 (×2): filled", "0.27: filled", "0.32: filled", "0.39: filled", "0.46: filled", "1.31: filled"]}, "charge_correction_eV": 0.79, "nearest_atoms": ["C 0.00 0.00 0.56", "Pt 0.00 -1.95 -0.15", "Pt -1.69 0.97 -0.15", "Pt 1.69 0.97 -0.15", "S 1.78 -1.03 -1.39", "S 0.00 2.05 -1.39", "S -1.78 -1.03 -1.39", "S -1.72 2.99 1.12", "S 1.73 -2.98 1.12", "S 1.72 2.99 1.12", "S -1.73 -2.98 1.12", "S -3.45 -0.01 1.12", "S 3.45 -0.01 1.12"]}], "lowest_neutral_shapes_of_the_search": [{"method": "r²SCAN+rVV10, roughly, in the small cell", "above_the_lowest_eV": 0.0, "net_spin_μB": 0, "structure": "One C lies 0.74 Å inwards from a site of S, with 3 Pt at 2.02 Å."}, {"method": "r²SCAN+rVV10, roughly, in the small cell", "above_the_lowest_eV": 2.11, "net_spin_μB": 0, "structure": "One C lies 1.62 Å inwards and 1.25 Å sideways from a site of S, with 1 S at 1.70 Å and 2 Pt at 1.85 and 1.96 Å. From it, that site's other neighbours are 1 Pt at 3.33 Å. Of the host's atoms, these have drawn apart: Pt–S from 2.39 to 2.84 Å and Pt–S from 2.39 to 3.22 Å. The sheet bends by 0.2 Å across the cell."}], "run_times": ["r²SCAN+rVV10 single point in our DFT code (36 atoms): 13 s on 4 vCPUs (AMD EPYC).", "r²SCAN+rVV10 rough relaxations of the search, up to eight in turn, in our DFT code, 16 runs (36 atoms): 35 to 855 s each on 4 vCPUs (AMD EPYC, Intel Xeon).", "relaxations with a learned potential, and not DFT (36 atoms): 9 s on one shared H100.", "relaxations with the learned potential PET-MAD, and not DFT (36 atoms): 78 s on 16 vCPUs (AMD EPYC).", "r²SCAN+rVV10 single point in our DFT code, 5 runs (75 atoms): 23 to 73 s each on 16 vCPUs (AMD EPYC, Intel Xeon).", "r²SCAN+rVV10 relaxation in our DFT code, 8 runs (75 atoms): 71 to 163 s each on 16 vCPUs (AMD EPYC, Intel Xeon).", "HSE06 single point in our DFT code (75 atoms): 12 s on one H200.", "HSE06 relaxation in our DFT code, 8 runs (75 atoms): 11 to 17 s each on one H200.", "HSE06 relaxation in our DFT code, 2 runs (75 atoms): 169 to 358 s each on 16 vCPUs (AMD EPYC, AMD EPYC 9755).", "HSE06 search for a lower electronic state in our DFT code (75 atoms): 556 s on 16 vCPUs (Intel Xeon).", "HSE06 search for a lower electronic state in our DFT code, 2 runs (75 atoms): 26 to 39 s each on one H100.", "screened hybrid single point in our DFT code (75 atoms): 20 s on one H200.", "screened hybrid single point with a search for a lower electronic state in our DFT code (75 atoms): 2,058 s on 16 vCPUs (AMD EPYC).", "rev-vdW-DF2 single point in our DFT code (75 atoms): 12 s on 16 vCPUs (AMD EPYC).", "rev-vdW-DF2 relaxation with a search for a lower electronic state in our DFT code, 5 runs (75 atoms): 44 to 210 s each on 16 vCPUs (AMD EPYC, Intel Xeon).", "HSE06 search for a lower electronic state in our DFT code, 4 runs (75 atoms): 19 to 25 s each on one H200.", "r²SCAN+rVV10 search for a lower electronic state in our DFT code, 3 runs (75 atoms): 85 to 304 s each on 16 vCPUs (AMD EPYC, Intel Xeon).", "screened hybrid single point with a search for a lower electronic state in our DFT code, 4 runs (75 atoms): 27 to 62 s each on one H200.", "r²SCAN+rVV10 spin–orbit single point in our DFT code (75 atoms): 12 s on one H200.", "r²SCAN+rVV10 spin–orbit single point with a search for a lower electronic state in our DFT code, 3 runs (75 atoms): 12 to 23 s each on one H200."]}